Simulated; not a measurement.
{"formula": "Ti5PdZn6", "space_group": "Immm", "property": "orbital make-up of the electronic states", "method": {"name": "r²SCAN, with Löwdin's projections of the states", "program": "our DFT code", "known_error": "In our tests on 61 crystals, our DFT code and VASP agreed within 0.05 eV on a centre and 1 point on a share nine times in ten, but another choice of orbitals often changes a share by 10 to 60% of itself, and typically moves a centre by 0.1 eV, or by 0.3 for an early metal's d and 0.7 for a metal's p."}, "notes": ["Our DFT code projects the states on free atoms' orbitals, made orthogonal by Löwdin's method, and our own script averages over energy, so counts and shares are approximate.", "A shell's centre is the mean energy of the middle 80% of its filled states, over all its element's atoms, and its marks are the means around their 10% and 90% points. Its count includes its share of the bonds, so a formally empty shell has one too.", "In our tests against measurement (in arXiv:1505.05245 and arXiv:2007.11150), r²SCAN put the d states of Zn and Cd 1.6 to 3.2 eV too high.", "Energies are from the Fermi level, and states are counted down to −12 eV, or −17 for Ti 3d and Zn 3d. A shell may have gaps between its marks, so its centre is a mean and needn't be a level. Weight in a distant band can pull a mark far out, and the centre too.", "Densities of states are of both spins, and are converged to about 5%, except beside narrow peaks and in dips. Those at the Fermi level are averaged over about 0.1 eV, so beside a steep edge they take in its tail.", "The rest of the states lies in shells that aren't named, such as most elements' outer s, or in no orbital, as between the atoms. Most metals' empty p shells aren't projected on, so their neighbours' counts and shares take in part of that weight.", "The remaining notes are on the crystal's structure and ground state.", "r²SCAN can give a metal moments that are too large, or that the real one lacks, and can choose the wrong order."], "caution": "The crystal's structure or ground state is in some doubt; see the notes after the results.", "values": {"filled_shells": {"Ti 3d": {"electrons_per_atom": 3.2, "centre_eV": -1.42, "lower_mark_eV": -4.4, "upper_mark_eV": -0.3}, "Pd 4d": {"electrons_per_atom": 9.4, "centre_eV": -3.4, "lower_mark_eV": -5.0, "upper_mark_eV": -2.0}, "Zn 3d": {"electrons_per_atom": 9.9, "centre_eV": -7.3, "lower_mark_eV": -7.6, "upper_mark_eV": -7.0}}, "states_at_the_fermi_level_per_eV_per_atom": 0.52, "mean_states_per_eV_per_atom_in_ranges_from_the_fermi_level": {"−1.5 to 0 eV": 0.77, "−0.3 to 0 eV": 0.73, "0 to 0.3 eV": 0.45, "0 to 1.5 eV": 0.71}, "shares_at_the_fermi_level_percent": {"Ti 3d": 72, "Pd 4d": 5, "Zn 3d": 1, "the rest": 21}, "states_at_the_fermi_level_per_eV_per_atom_of_its_element": {"Ti 3d": 0.91, "Pd 4d": 0.31, "Zn 3d": 0.014}}, "structure": {"cell": {"a": 3.974, "b": 7.592, "c": 12.019}, "sites": [["Ti", "2a", 0, 0, 0], ["Ti", "4i", 0, 0, 0.3233], ["Ti", "4j", 0.5, 0, 0.1618], ["Pd", "2d", 0.5, 0, 0.5], ["Zn", "4h", 0, 0.2388, 0.5], ["Zn", "8l", 0, 0.2558, 0.1638]], "relaxed_in": "r²SCAN", "starting_structure": "a calculated one from the Alexandria database"}, "ground_state": {"method": "r²SCAN", "program": "our DFT code", "energy_above_hull_meV_per_atom": 64, "magnetic_order": "ferrimagnetic", "kind_of_order_is_decided_in_this_method": false}, "notes_on_the_results": {"notes": ["Within 1.5 eV of the Fermi level the density of states, per eV and atom and averaged over about 0.1 eV, is highest (1.06) at +1.00 eV. Within 1.5 eV of the Fermi level it is lowest (0.43) at +0.15 eV.", "The remaining notes are on the crystal's structure and ground state.", "The magnetic order is undecided, since the lowest states are too close to rank with confidence.", "In its magnetic order, a distortion shifts atoms by up to 0.02 Å, which is averaged out in the structure that is given."]}, "run_times": {"this_property": ["Our DFT code, r²SCAN single point with density of states (12 atoms, 10×10×10 k-mesh, 19×19×19 k-mesh for the density of states, spin-polarised): 7.5 min on 16 vCPUs (AMD EPYC)."]}}